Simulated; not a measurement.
{"formula": "Cs2NaNdBr6", "space_group": "Fm-3m", "property": "band gap", "method": {"name": "HSE06, without phonons or spin–orbit coupling", "program": "our DFT code"}, "notes": ["Real 4f levels can lie within the gap, and absorb light below it.", "The remaining notes are on the crystal's structure and ground state.", "Nd is calculated as trivalent, with its 4f electrons held in the core, so their moment and levels are left out. Its PAW file is pslibrary's, regenerated with an added f projector that was set by agreement with VASP."], "structure": {"cell": {"a": 11.378}, "sites": [["Cs", "8c", 0.25, 0.25, 0.25], ["Na", "4a", 0, 0, 0], ["Nd", "4b", 0.5, 0.5, 0.5], ["Br", "24e", 0.249, 0, 0]], "relaxed_in": "r²SCAN+rVV10", "starting_structure": "a calculated one from the Materials Project"}, "values": {"band_gap_eV": 5.3, "gap_type": "direct", "valence_top_at": "Γ", "conduction_bottom_at": "Γ", "least_direct_gap_eV": 5.3}, "ground_state": {"method": "r²SCAN+rVV10", "program": "our DFT code", "energy_above_hull_meV_per_atom": 9, "band_gap_eV": 4.58, "magnetic_order_without_4f_moments": "none"}, "notes_on_the_results": {"on_the_method": {"known_error": "In our tests on ten ionic halides to which it gave 4 to 6 eV, HSE06 was 1.1 to 2.6 eV narrower than the measured band gap."}}, "run_times": {"this_property": ["Our DFT code, HSE06 single point with band energies (10 atoms, 16 k-points, bands at 2 k-points): 30 s on 16 vCPUs (Intel Xeon)."]}}